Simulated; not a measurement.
{"formula": "MgF2", "space_group": "P4_2/mnm", "property": "barrier to an ion's migration", "of": {"ion": "F", "charge": -1, "mechanism": "vacancy", "path": "the easiest"}, "method": {"name": "HSE06 in a supercell, on paths from nudged elastic bands in the learned potential PET-MAD", "program": "The DFT code, with UPET 0.3.1 and ASE 3.30 for the paths", "known_error": "In our tests on 21 barriers of charged defects in insulators, nearly all of them vacancies, HSE06 missed the measured one by 0.16 eV on average and was too low in 17, where r²SCAN missed by 0.13 eV."}, "notes": ["The barrier is the least energy, above the lowest form of one isolated vacancy, at which the hops that were found join into an endless path. The energy to make the vacancy, its binding to other defects, and zero-point motion are left out.", "The potential's own figures and the size corrections come from structures that the learned potential PET-MAD relaxed and DFT didn't. The potential was trained on r²SCAN, and has no notion of charge.", "Each energy has its own size correction, for the strain between the defect and its periodic copies, which the potential finds in a cell of 288 atoms.", "HSE06 samples the supercell's whole zone with one special k-point.", "The search follows a limited number of forms and hops, and can miss a lower path.", "Fixed settings of the search for hops, unless a run says otherwise: BFGS relaxes the defect's forms to 0.015 eV/Å or for 150 steps, whichever comes first. Each hop is first relaxed halfway along, in up to 5 of the roomiest ways past the atoms in between. Only hops that may bear on a barrier, and a few more, get a band, by one of those ways. Another way gets one only if its middle lies below that band's top, so a lower way can be missed. A band starts with 5 to 9 images between its ends, and has springs of 1 eV/Å² and the improved tangent. FIRE moves it to 0.3 eV/Å or for 25 steps, and then, with its top image climbing and looser limits for the others, to 0.04 eV/Å or for 80 steps. A band that passes a resting place is split there. A top image that hasn't settled is then moved on its own, by BFGS. A hop is given up if its ends relax to other places, if over 0.12 eV/Å is left on its top image, or if an atom jumps over 2.2 Å between images. In a larger cell BFGS relaxes each form and saddle to 0.01 eV/Å or for 110 steps, with a saddle kept from moving along its unstable mode, or along its band if none is found. It counts as lost there if its fastest atom's distance to one of its 4 nearest neighbours changes by over 0.3 Å. Any band still running 120 minutes into the search is stopped, and so is any relaxation at 180 minutes.", "Fixed settings of the denser bands in PET-MAD: up to 12 hops that still have no saddle, and may decide the easiest path or the barrier that was asked for, get such bands from two starts, and keep the lower. Those have 7 to 35 images between their ends, whatever number the run has set, and springs of 5 eV/Å². FIRE moves them whole for up to 250 steps, and only then do their top images climb, by BFGS. They are given up 220 minutes into the search, and in this potential the search's other two limits on time are 180 minutes longer than usual.", "Fixed settings of DFT's correction of a hop: it takes up to 10 quasi-Newton steps, which start from the potential's force constants and move no atom over 0.2 Å. They end once the next is predicted to change the energy by under 0.02 eV, or 0.06 after the last that is allowed, and that change is added. A saddle whose first forces reach 0.15 eV/Å (rms) is also tested by a step off it, if any step is left. HSE06 takes its own such steps after the semilocal functional's, from that one's geometry and force constants wherever it has settled the cell.", "The remaining notes are on the crystal's structure and ground state.", "The gap of a halide in r²SCAN is typically 25 to 35% too narrow, by our tests."], "structure": {"cell": {"a": 4.622, "c": 3.046}, "sites": [["Mg", "2a", 0, 0, 0], ["F", "4f", 0.303, 0.303, 0]], "relaxed_in": "r²SCAN", "starting_structure": "a calculated one from the Materials Project"}, "values": {"barrier_eV": 0.74, "path_crosses_the_crystal": "in all three directions", "hops_calculated_in_DFT": [{"between": "two F sites", "length_Å": 2.81, "saddle_above_the_lowest_form_eV": 0.74}], "neighbours_of_the_moving_ion": {"at_the_limiting_saddle": "2 Mg at 1.89 to 2.21 Å, 1 more Mg at 2.44 Å and 5 F at 2.46 to 2.81 Å", "nearest_other_atom_there": "Mg at 2.94 Å", "nearest_Mg_there_had_they_not_moved": "1.70 to 2.30 Å", "nearest_Mg_when_it_is_on_its_lattice_site": "3 at 1.99 Å"}, "size_correction_in_the_barrier_eV": -0.02, "by_the_learned_potential_alone": {"barrier_eV": 0.8, "energies_along_the_limiting_hop_without_size_correction_eV": [0.0, 0.18, 0.63, 0.83, 0.62, 0.28, 0.0], "limiting_hop_bows_by_Å": 0.3}}, "ground_state": {"method": "r²SCAN", "program": "dft", "energy_above_hull_meV_per_atom": 0, "magnetic_order": "none"}, "notes_on_the_results": {"notes": ["The supercell has 48 atoms and repeats every 8.9 Å, with the crystal's lattice held. The vacancy is made by removing F⁻, against a uniform background charge, so no polaron goes with it. The lattice is r²SCAN's, and HSE06's own could give another barrier. The potential has no notion of charge, so its own energies may be those of another charge.", "For the vacancy, DFT's energy is that of a structure which the potential relaxed and DFT didn't, since DFT's forces on it were already small.", "For comparison, r²SCAN by the DFT code puts the limiting saddle 0.75 eV above the same form of the vacancy, with the same correction for the cell's size, where HSE06 has 0.74. r²SCAN's forces were already small for the vacancy, which it left as the potential had relaxed it.", "On the vacancy as the potential had relaxed it, HSE06 found forces of 0.10 eV/Å (rms), for which the change from relaxing, under 0.02 eV, was only estimated. On the saddle as r²SCAN had relaxed it, HSE06 found forces of 0.03 eV/Å (rms), for which the change from relaxing, under 0.02 eV, was only estimated.", "Of 6 candidate hops, the potential has a finished band for 4. With no correction for the cell's size, it has the limiting hop's top at 0.83 eV. The lowest hops that this calculation left to the potential are one of 2.58 Å along ⟨110⟩, with its top at 0.93 eV; one of 3.05 Å along c, at 1.38 eV; one of 3.34 Å in the ab plane, at 1.74 eV. Those with no finished band include one of 3.99 Å, whose roughly relaxed middle lies at 4.27 eV.", "In the supercell the potential has 0.83 eV for the saddle that limits its own easiest path, and on the same structures, with no atom moved, a second potential, PET-OMat, has 0.88 eV.", "The remaining notes are on the crystal's structure and ground state.", "The crystal's relaxation began in space group Pnnm with 6 atoms in the primitive cell, and ended within 0.03 Å of the higher symmetry of space group P4_2/mnm."]}, "run_times": {"this_property": ["HSE06 single point, 3 runs: from 5 s (6 atoms, 54 k-points) to 22 s (47 atoms, 1 k-point, charged cell) on 16 vCPUs, summing to 42 s.", "r²SCAN single point, 4 runs: from 4 s (6 atoms, 54 k-points) to 10 s (47 atoms, 1 k-point, charged cell) on 4 vCPUs (AMD EPYC), summing to 32 s.", "The learned potential PET-MAD, relaxations and nudged elastic bands for a vacancy's hops, then single points of the smaller cell in PET-OMat (47 atoms, at least 4 paths, minima and saddles relaxed again with 287 atoms): 2.9 min on 16 vCPUs (AMD EPYC).", "The learned potential PET-MAD, finite-difference Hessian to precondition DFT's steps, 2 runs (47 atoms): 46 s each on 4 vCPUs (AMD EPYC).", "Together these used 66 vCPU-minutes."]}}